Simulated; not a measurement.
{"formula": "Rb4CePa3S12", "space_group": "Im-3m", "property": "orbital make-up of the electronic states", "method": {"name": "r²SCAN+rVV10, with Löwdin's projections of the states", "program": "our DFT code", "known_error": "In our tests on 61 crystals, our DFT code and VASP agreed within 0.05 eV on a centre and 1 point on a share nine times in ten, but another choice of orbitals often changes a share by 10 to 60% of itself, and typically moves a centre by 0.1 eV, or by 0.3 for an early metal's d and 0.7 for a metal's p."}, "notes": ["Our DFT code projects the states on free atoms' orbitals, made orthogonal by Löwdin's method, and our own script averages over energy, so counts and shares are approximate.", "A shell's centre is the mean energy of the middle 80% of its filled states, over all its element's atoms, and its marks are the means around their 10% and 90% points. Its count includes its share of the bonds, so a formally empty shell has one too.", "Energies are from the Fermi level, and states are counted down to −12 eV, or −17 for Rb 4p, Ce 5d, Pa 6d and S 3p. A shell may have gaps between its marks, so its centre is a mean and needn't be a level. Weight in a distant band can pull a mark far out, and the centre too.", "In reality the 5f states of Pa are much changed by spin–orbit coupling and by correlation, which are left out, so their figures are only a rough guide.", "Densities of states are of both spins, and are converged to about 5%, except beside narrow peaks and in dips. Those at the Fermi level are averaged over about 0.1 eV, so beside a steep edge they take in its tail.", "The empty d shell of Rb isn't projected on, though those of Ca, Sr and Ba are. So the other atoms' figures take in part of that weight, and can read up to about a fifth higher than they would beside one of those three.", "The rest of the states lies in shells that aren't named, such as most elements' outer s, or in no orbital, as between the atoms. Most metals' empty p shells aren't projected on, so their neighbours' counts and shares take in part of that weight.", "The d shells of Ce and Pa are wide enough to take in part of the neighbours' states, so their weight in the filled states and at the Fermi level can be too high.", "These states are calculated without spin–orbit coupling, which would split Ce 4f and Rb 4p.", "The remaining notes are on the crystal's structure and ground state.", "Few compounds of Pa have been made, so a missing competing phase is likelier than usual.", "r²SCAN leaves the 4f electron of trivalent Ce at the Fermi level, which can make an insulator a metal. A partly filled 4f shell has several states in r²SCAN, and a calculation can end in one that is up to 0.1 eV per atom above the lowest."], "values": {"filled_shells": {"Rb 4p": {"electrons_per_atom": 6.0, "centre_eV": -9.98, "lower_mark_eV": -10.1, "upper_mark_eV": -9.9}, "Ce 5d": {"electrons_per_atom": 2.2, "centre_eV": null, "lower_mark_eV": null, "upper_mark_eV": -1.5}, "Ce 4f": {"electrons_per_atom": 1.0, "centre_eV": -1.03, "lower_mark_eV": -2.1, "upper_mark_eV": -0.4}, "Pa 6d": {"electrons_per_atom": 2.8, "centre_eV": null, "lower_mark_eV": null, "upper_mark_eV": -1.8}, "Pa 5f": {"electrons_per_atom": 1.7, "centre_eV": -1.34, "lower_mark_eV": -3.3, "upper_mark_eV": -0.7}, "S 3p": {"electrons_per_atom": 4.5, "centre_eV": -1.73, "lower_mark_eV": -3.1, "upper_mark_eV": -0.6}}, "states_at_the_fermi_level_per_eV_per_atom": 0.34, "mean_states_per_eV_per_atom_in_ranges_from_the_fermi_level": {"−1.5 to 0 eV": 1.01, "−0.3 to 0 eV": 0.42, "0 to 0.3 eV": 0.17, "0 to 1.5 eV": 0.5}, "shares_at_the_fermi_level_percent": {"S 3p": 94, "Pa 5f": 3, "Ce 4f": 2, "the rest": 1}, "states_at_the_fermi_level_per_eV_per_atom_of_its_element": {"Ce 5d": 0.002, "Ce 4f": 0.11, "Pa 6d": 0.003, "Pa 5f": 0.074, "S 3p": 0.54}}, "structure": {"cell": {"a": 10.524}, "sites": [["Rb", "8c", 0.25, 0.25, 0.25], ["Ce", "2a", 0, 0, 0], ["Pa", "6b", 0, 0.5, 0.5], ["S", "12d", 0.25, 0, 0.5], ["S", "12e", 0.2547, 0, 0]], "relaxed_in": "r²SCAN+rVV10", "starting_structure": "a calculated one from the Alexandria database"}, "ground_state": {"method": "r²SCAN+rVV10", "program": "our DFT code", "energy_above_hull_meV_per_atom": 56, "magnetic_order": "none"}, "notes_on_the_results": {"notes": ["Part of Ce 5d lies far down, among the s bands, which pull its lower mark down to −11.4 eV, and can pull its centre too, which comes out at −3.59 eV, so neither is given as a value.", "Part of Pa 6d lies far down, among the s bands, which pull its lower mark down to −11.7 eV, and can pull its centre too, which comes out at −4.25 eV, so neither is given as a value.", "Within 1.5 eV of the Fermi level the density of states, per eV and atom and averaged over about 0.1 eV, is highest (2.21) at +1.25 eV. It stays above half of that from +1.12 to +1.43 eV. Unaveraged, it is under 0.002, as in a gap or a very light band, from about +0.19 to +1.04 eV.", "The remaining notes are on the crystal's structure and ground state.", "The ground state's Fermi level lies about 0.2 eV below a gap of about 0.9 eV, with 1 hole between them for every 20 atoms."]}, "run_times": {"this_property": ["Our DFT code, r²SCAN+rVV10 single point with density of states (20 atoms, 5×5×5 k-mesh, 9×9×9 k-mesh for the density of states): 58 s on 16 vCPUs (Intel Xeon)."]}}